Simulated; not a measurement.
{"formula": "WO2", "space_group": "P2_1/c", "property": "relaxed structure and ground state", "method": {"name": "vdW-DF3-opt2", "program": "VASP 6.6.1", "in_general": "The crystal is relaxed with density functional theory in VASP, a plane-wave PAW code, using vdW-DF3-opt2, a nonlocal van der Waals functional, with spin. DFT starts from a learned potential's guess (PET-MAD or PET-OMat) where that lies near the starting structure, and from the starting structure too where the guess goes far. A few collinear magnetic orders are tried wherever a moment survives, and the relaxation keeps the starting symmetry unless such an order lowers it. All this is at 0 K, for perfectly ordered crystals, without zero-point energy, spin–orbit coupling or a Hubbard U. VASP gives the energies, forces and stresses, and our own optimiser moves the atoms and the cell, with the stress corrected for the finite cutoff."}, "values": {"volume_Å3_per_atom": 11.17, "density_g_per_cm3": 10.69, "formation_energy_eV_per_atom": -2.119, "band_gap_eV": 0.0, "magnetic_order": "none"}, "structure": {"cell": {"a": 5.582, "b": 4.917, "c": 5.679, "beta": 120.65}, "sites": [["W", "4e", 0.2305, 0.0064, 0.2165], ["O", "4e", 0.1132, 0.7206, 0.3788], ["O", "4e", 0.3907, 0.1988, 0.5933]], "relaxed_in": "vdW-DF3-opt2", "starting_structure": "a guess that was made from an entry of the Crystallography Open Database, and that a learned potential may have relaxed", "before_relaxation": {"space_group": "P2_1/c", "cell": {"a": 5.564, "b": 4.899, "c": 5.664, "beta": 120.44}, "sites": [["W", "4e", 0.2309, 0.0088, 0.2162], ["O", "4e", 0.1138, 0.7212, 0.3793], ["O", "4e", 0.3901, 0.1981, 0.5916]]}}, "notes_on_the_results": {"notes": ["Relaxed WO₂: space group P2_1/c, 12 atoms in the primitive cell, 11.17 Å³ per atom, 10.69 g/cm³", "Neighbours: W has 6 O at 1.97 to 2.08 Å and 1 W at 2.49 Å [WO₆ octahedron, angles 84 to 103°]. O1 has 3 W (1 at 1.97, 1 at 2.01 and 1 at 2.02 Å). O2 has 3 W (1 at 2.01 and 2 at 2.08 Å).", "Formation energy: −2.119 eV per atom, from bcc W (space group Im-3m) and O₂ molecules.", "Magnetism: no moments. No lower state came from starting with parallel or opposed spins.", "Band gap (vdW-DF3-opt2): none, so it is a metal. Its electrons could fill whole bands, but these overlap the next by at least 0.91 eV. The density of states at the Fermi level, averaged over about 0.1 eV, is 0.15 per eV per atom."]}, "run_times": {"this_calculation": ["The learned potential PET-MAD, first guess at the structure, which DFT may not use (12 atoms): 10 s on 4 vCPUs (Intel Xeon).", "VASP, vdW-DF3-opt2 single point, 7 runs (12 atoms): from 50 s (32 k-points, spin-polarised, light settings) to 5.3 min (96 k-points, spin-polarised, light settings) on 16 vCPUs, summing to 15 min.", "VASP, vdW-DF3-opt2 single point, 2 runs (24 atoms, 48 k-points, spin-polarised, light settings): 2.1 to 2.8 min each on 32 vCPUs.", "The learned potential PET-OMat, finite-difference Hessian to precondition DFT's relaxation, 2 runs (12 atoms): 7 to 9 s each on 4 vCPUs (Intel Xeon).", "VASP, vdW-DF3-opt2 relaxation, 2 runs (12 atoms): 5.3 min (150 k-points, 6 steps) and 5.4 min (320 k-points, 3 steps) on 16 vCPUs (AMD EPYC).", "VASP, vdW-DF3-opt2 single point with band energies (12 atoms, 320 k-points, bands at 226 k-points): 8.2 min on 16 vCPUs (AMD EPYC).", "Together these used 12 vCPU-hours."]}}